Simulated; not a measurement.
{"subject": "A step of wet etching: the Ga–As bond of GaCl₂(H₂O)–AsH₂, attacked in water by HBr, with 3 further water molecules", "context": "The cluster is a free molecule that stands for one site of GaAs, with no lattice to hold it. A metal starts with at most four neighbours here, fewer than it has in many solids, and so may react far more easily than its film. Its levels include its uptake of water, which is taken to be fast, so they aren't like for like with a nonmetal's. It can take up only the case's own few waters, which it shares with any second metal, so it may still have too few. The etchant is met in hydrobromic acid. Clusters and etchants are crossed systematically, so this needn't be a workable etch, and one step's rate isn't a film's etch rate.", "cluster_smiles": "[OH2]->[Ga:1]([Cl])([Cl])[AsH2:2]", "etchant_smiles": "[BrH:3]", "numbered_atoms": "1 is the centre, 2 leaves it, and 3 or an atom like it attacks. Protons on N, O, S and halogens are free to move, so the names are of the starting forms.", "total_charge": 0, "method": {"search": "A learned potential (OrbMol-v2), with a correction for the solvent that we fitted to DFT, searched at random for the complexes, intermediates and saddles, with protons passing directly or by way of the other molecules. It kept only paths on which the named etchant breaks the named bond, though a water may bind the centre too, and which leave the cluster's other bonds whole. So an attack by another of the molecules, on another bond or on a capping group may be faster. Most of that search ran on a quicker network that we taught to copy the potential, which then refined the lowest. A second search tried more of the waters on each metal, and other ways of sharing them and their protons, at the minima and saddles of the likelier paths, and a third did so again at those that then seemed to decide the barrier. DFT converged those that seemed clearly lower, and ωB97M-V chose among them. B3LYP-D4 binds each of a metal's ligands about 10 kJ/mol more weakly than ωB97M-V. That, and its liking for H₃O⁺, were then allowed for in choosing those forms, the paths and the side wells. All structures are closed shells, so no path by way of radicals, or of the solid's own electrons and holes, was searched.", "structures_and_vibrations": "B3LYP-D4 in PySCF, in a C-PCM continuum of water with SMD's radii (but at least 2 Å for metals), then converged the lowest candidates, followed each saddle downhill to both its ends by relaxations in short steps, and gave the vibrations, by differences of its forces. Its basis is def2-SVP on H to F, and def2-TZVP on heavier atoms without the main groups' f functions, with diffuse functions on N, chalcogens and halogens. Every structure, vibration and energy here is from DFT or beyond. ", "energies": "Final energies are single points by PySCF, in the def2-TZVPD basis with density fitting, in SMD's continuum of water at 25 °C, with SMD18's radii for Br and I and at least 2 Å for each metal. Elements past Kr have def2's scalar-relativistic core potentials, and there is no other relativity, no spin–orbit coupling and no counterpoise correction. The second continuum is C-PCM, with 1.2 times the van der Waals radii (1.32 Å for H, and at least 2.4 Å for metals) and no surface tensions. The values in a vacuum are on the same structures. There most ions with two or more negative charges don't bind their last electrons, which only the basis holds in. CCSD(T) is a composite estimate of its basis limit in a vacuum, with ωB97M-V's solvation energy added: Hartree–Fock in quadruple zeta, MP2's correlation extrapolated from triple and quadruple zeta (both by PySCF), and Psi4's DLPNO-CCSD(T) less its local MP2 in triple zeta, with its normal cut-offs, but for a tight one on pairs and looser ones on triples. The bases are jun-cc-pV(n+d)Z for H, B to F and Al to Cl, cc-pwCVnZ for the d block, and aug-cc-pwCVnZ less its highest diffuse shell for the heavier p block, with core potentials from Cu on. The d block's outer cores and the heavier p block's d shells are correlated, and other cores are frozen. On 14 small reactions of ours, the local approximation was 0.014 eV (0.6% of their mean size) from canonical CCSD(T) on average, and at most 0.04 eV (3%), and bound every complex a little too weakly.", "charges_and_bond_orders": "Charges, Wiberg's bond orders (both in intrinsic atomic orbitals) and frontier levels are ωB97M-V's in SMD. Atoms are numbered by their lines in that point's own structure, and angles are in degrees.", "free_energies": "A free energy adds to each method's energy the zero-point and thermal terms of a rigid rotor and harmonic oscillator, with Grimme's free-rotor entropy for soft modes, at 1 mol/L. Each state is the lowest arrangement that was found for it, with no symmetry number or entropy of conformers, so values are for one bond. Changes of conformer and of hydrogen bonds, the moves of protons away from an intermediate's centre or within the reactants' and products' complexes, and a metal's uptake of water are all taken to be fast.", "barriers_and_rates": "The barrier is the largest rise in free energy along the path, from the separate reactants, their complex, or any intermediate that is reached before that rise's top. B3LYP-D4, with estimated thermal terms, judges which minima off the path are so reached. But where such a minimum seemed deep enough to raise the barrier, and its way in lay within about 30 kJ/mol of that top, ωB97M-V at 25 °C settles it for all methods. Every method's barrier is along the path that is lowest by ωB97M-V, which needn't be its own lowest. Rates are Eyring's, with no tunnelling or recrossing. The continuum is that of pure water at 25 °C at every temperature, which is a rough stand-in for a hot or concentrated bath, and its own entropy is counted in the energy. Bringing molecules together costs a gas's entropy here, so a barrier from the separate reactants probably grows too fast with temperature, by roughly 15 kJ/mol in 100 K, and these rates give no reliable activation energy."}, "known_errors": "These calculations missed their check against measurements, in every method. On 31 measured rates of molecules in water, ωB97M-V's barriers are 13 kJ/mol (17%) off on average, which is over a hundredfold in rate. It orders 49 of 53 clearly different pairs of molecules' rates rightly, but its differences are about as far off as the measured ones are large. Against 19 etch rates of Si, Ge and their compounds, each taken as one site's barrier, it's 27 kJ/mol (30%) off, and orders only 16 of 21 clear pairs rightly, so it doesn't predict selectivities. Its 22 activation energies are 30 kJ/mol (51%) too low on average. No molecule tested an oxidation, fluoride's attack on Si, or any bond of Si or Ge but Si–O, and nothing tested HfO₂, ZrO₂, a low-k film or any III–V compound but AlN. For metals, ωB97M-V's barriers are 15 kJ/mol (29%) too low on average for eight exchanges on dissolved Al and Ga. Against nine etch rates of metals' oxides they are 44 (54%) too low, and order only 8 of 14 clear pairs rightly. In our own tests, three new searches in place of the one, with an earlier and less thorough way of following them up, moved 102 barriers by 4 kJ/mol (6%) on average, 13 of them by over 10, and by at most 26. Converging and vibrating the structures again in a triple-zeta basis on every atom moved 21 smaller cases' barriers by 1.2 kJ/mol (1.4%) on average, and by at most 4. The forces leave out the grid's response. Adding it, on a finer grid, moved 34 structures' free energies by 0.3 kJ/mol on average (0.4% of a typical barrier), and by at most 3.", "separate_reactants": {"about": "The zero of every level is the cluster alone at 1 mol/L, and the etchant together with its waters at 1 mol/L, each in the continuum. That leaves out the coming together of Br⁻ and H₃O⁺ from a dilute bath, whose free energy is +25 kJ/mol by ωB97M-V at 1 mol/L, from three waters round each. Its metal has taken up no more water there, so the other levels include any that it then binds.", "cluster": {"centre": "Ga2", "centre's_charge": 0.76, "centre's_neighbours": [{"atoms": "Ga2–As5", "group": "AsH₂, which leaves", "length_ang": 2.421, "bond_order": 0.99, "charge": -0.07}, {"atoms": "Ga2–O1", "group": "OH₂", "length_ang": 2.053, "bond_order": 0.36, "charge": -0.67, "hydrogen_bonds_accepted": 0, "angle_from_the_leaving_atom": 109}, {"atoms": "Ga2–Cl3", "group": "Cl", "length_ang": 2.235, "bond_order": 0.81, "charge": -0.44, "hydrogen_bonds_accepted": 0, "angle_from_the_leaving_atom": 119}, {"atoms": "Ga2–Cl4", "group": "Cl", "length_ang": 2.241, "bond_order": 0.8, "charge": -0.45, "hydrogen_bonds_accepted": 0, "angle_from_the_leaving_atom": 119}], "highest_filled_eV": -9.093, "lowest_empty_eV": 0.438}, "etchant_with_its_waters": {"molecules": "Br⁻ + H₃O⁺ + 2 H₂O", "highest_filled_eV": -9.061}}, "mechanism": "binding first: the metal takes a new group, beside its waters or in place of one, and the bond breaks afterwards", "lowest_path_found": [{"point": "the reactants' complex", "molecules": "AsGaH₄OCl₂ + Br⁻ + H₃O⁺ + 2 H₂O", "free_energy_at_25_C_kJ_per_mol": {"ωB97M-V": 10.0, "PBE0-D3(BJ)": 3.6, "r²SCAN-D4": 7.8, "LC-ωPBE-D3(BJ)": 6.1, "ωB97M-V in C-PCM": 10.4}, "energy_without_thermal_terms_by_ωB97M-V_kJ_per_mol": -45.3, "centre": "Ga2", "centre's_charge": 0.76, "centre's_neighbours": [{"atoms": "Ga2–As5", "group": "AsH₂, which leaves", "length_ang": 2.424, "bond_order": 0.95, "charge": -0.09}, {"atoms": "Ga2–O1", "group": "OH₂", "length_ang": 2.003, "bond_order": 0.4, "charge": -0.7, "hydrogen_bonds_accepted": 0, "angle_from_the_leaving_atom": 111}, {"atoms": "Ga2–Cl3", "group": "Cl", "length_ang": 2.242, "bond_order": 0.8, "charge": -0.45, "hydrogen_bonds_accepted": 0, "angle_from_the_leaving_atom": 117}, {"atoms": "Ga2–Cl4", "group": "Cl", "length_ang": 2.242, "bond_order": 0.79, "charge": -0.45, "hydrogen_bonds_accepted": 0, "angle_from_the_leaving_atom": 120}], "imaginary_modes_counted_as_real_per_cm": ["7i"]}, {"point": "saddle 1", "what": "Between the two ends of its descents, Ga2–Br6 forms, Ga2–O1 breaks and H15 moves from O7 to O9.", "unstable_mode_per_cm": "42i", "that_mode_mostly_changes": ["O1–Ga2"], "free_energy_at_25_C_kJ_per_mol": {"ωB97M-V": 38.5, "PBE0-D3(BJ)": 37.8, "r²SCAN-D4": 39.3, "LC-ωPBE-D3(BJ)": 38.4, "ωB97M-V in C-PCM": 36.4}, "energy_without_thermal_terms_by_ωB97M-V_kJ_per_mol": -7.3, "centre": "Ga2", "centre's_charge": 0.56, "centre's_neighbours": [{"atoms": "Ga2–As5", "group": "AsH₂, which leaves", "length_ang": 2.442, "bond_order": 0.96, "charge": -0.08}, {"atoms": "Ga2–O1", "group": "OH₂", "length_ang": 2.481, "bond_order": 0.18, "charge": -0.75, "hydrogen_bonds_accepted": 0, "angle_from_the_leaving_atom": 85}, {"atoms": "Ga2–Cl3", "group": "Cl", "length_ang": 2.257, "bond_order": 0.77, "charge": -0.45, "hydrogen_bonds_accepted": 0, "angle_from_the_leaving_atom": 122}, {"atoms": "Ga2–Cl4", "group": "Cl", "length_ang": 2.291, "bond_order": 0.7, "charge": -0.43, "hydrogen_bonds_accepted": 1, "angle_from_the_leaving_atom": 124}, {"atoms": "Ga2–Br6", "group": "Br", "length_ang": 2.636, "bond_order": 0.56, "charge": -0.49, "hydrogen_bonds_accepted": 1, "angle_from_the_leaving_atom": 99}], "other_changing_bonds": [{"atoms": "O7–H15", "length_ang": 1.112, "bond_order": 0.52}, {"atoms": "O9–H15", "length_ang": 1.334, "bond_order": 0.31}]}, {"point": "intermediate 1", "what": "an intermediate with the bond whole, and a new group other than water on the metal", "molecules": "AsGaH₂BrCl₂⁻ + H₃O⁺ + 3 H₂O", "free_energy_at_25_C_kJ_per_mol": {"ωB97M-V": -6.2, "PBE0-D3(BJ)": -16.0, "r²SCAN-D4": -7.9, "LC-ωPBE-D3(BJ)": -12.4, "ωB97M-V in C-PCM": -3.5}, "energy_without_thermal_terms_by_ωB97M-V_kJ_per_mol": -61.2, "centre": "Ga2", "centre's_charge": 0.55, "centre's_neighbours": [{"atoms": "Ga2–As5", "group": "AsH₂, which leaves", "length_ang": 2.438, "bond_order": 0.94, "charge": -0.09}, {"atoms": "Ga2–Cl3", "group": "Cl", "length_ang": 2.283, "bond_order": 0.71, "charge": -0.44, "hydrogen_bonds_accepted": 1, "angle_from_the_leaving_atom": 113}, {"atoms": "Ga2–Cl4", "group": "Cl", "length_ang": 2.287, "bond_order": 0.71, "charge": -0.45, "hydrogen_bonds_accepted": 1, "angle_from_the_leaving_atom": 111}, {"atoms": "Ga2–Br6", "group": "Br", "length_ang": 2.412, "bond_order": 0.82, "charge": -0.41, "hydrogen_bonds_accepted": 0, "angle_from_the_leaving_atom": 118}]}, {"point": "saddle 2", "what": "Between the two ends of its descents, H11 moves from O1 to As5.", "unstable_mode_per_cm": "808i", "that_mode_mostly_changes": ["O1–H11", "As5–H11"], "free_energy_at_25_C_kJ_per_mol": {"ωB97M-V": 38.7, "PBE0-D3(BJ)": 23.8, "r²SCAN-D4": 28.9, "LC-ωPBE-D3(BJ)": 21.4, "ωB97M-V in C-PCM": 45.2}, "energy_without_thermal_terms_by_ωB97M-V_kJ_per_mol": -6.9, "centre": "Ga2", "centre's_charge": 0.6, "centre's_neighbours": [{"atoms": "Ga2–As5", "group": "AsH₃, which leaves", "length_ang": 2.439, "bond_order": 0.82, "charge": 0.21}, {"atoms": "Ga2–Cl3", "group": "Cl", "length_ang": 2.25, "bond_order": 0.76, "charge": -0.42, "hydrogen_bonds_accepted": 1, "angle_from_the_leaving_atom": 111}, {"atoms": "Ga2–Cl4", "group": "Cl", "length_ang": 2.255, "bond_order": 0.75, "charge": -0.43, "hydrogen_bonds_accepted": 1, "angle_from_the_leaving_atom": 110}, {"atoms": "Ga2–Br6", "group": "Br", "length_ang": 2.382, "bond_order": 0.86, "charge": -0.37, "hydrogen_bonds_accepted": 0, "angle_from_the_leaving_atom": 114}], "other_changing_bonds": [{"atoms": "O1–H11", "length_ang": 1.399, "bond_order": 0.27}, {"atoms": "As5–H11", "length_ang": 1.662, "bond_order": 0.67}]}, {"point": "intermediate 2", "what": "an intermediate with the bond whole, and a new group other than water on the metal", "molecules": "AsGaH₃BrCl₂ + 4 H₂O", "free_energy_at_25_C_kJ_per_mol": {"ωB97M-V": 8.3, "PBE0-D3(BJ)": 6.5, "r²SCAN-D4": 13.8, "LC-ωPBE-D3(BJ)": -10.1, "ωB97M-V in C-PCM": 29.7}, "energy_without_thermal_terms_by_ωB97M-V_kJ_per_mol": -39.0, "centre": "Ga2", "centre's_charge": 0.63, "centre's_neighbours": [{"atoms": "Ga2–As5", "group": "AsH₃, which leaves", "length_ang": 2.47, "bond_order": 0.74, "charge": 0.45}, {"atoms": "Ga2–Cl3", "group": "Cl", "length_ang": 2.231, "bond_order": 0.79, "charge": -0.41, "hydrogen_bonds_accepted": 1, "angle_from_the_leaving_atom": 110}, {"atoms": "Ga2–Cl4", "group": "Cl", "length_ang": 2.228, "bond_order": 0.79, "charge": -0.41, "hydrogen_bonds_accepted": 1, "angle_from_the_leaving_atom": 109}, {"atoms": "Ga2–Br6", "group": "Br", "length_ang": 2.365, "bond_order": 0.89, "charge": -0.35, "hydrogen_bonds_accepted": 0, "angle_from_the_leaving_atom": 111}]}, {"point": "saddle 3", "what": "Between the two ends of its descents, Ga2–As5 breaks.", "unstable_mode_per_cm": "58i", "that_mode_mostly_changes": ["Ga2–As5"], "free_energy_at_25_C_kJ_per_mol": {"ωB97M-V": 3.9, "PBE0-D3(BJ)": 11.3, "r²SCAN-D4": 10.1, "LC-ωPBE-D3(BJ)": -2.8, "ωB97M-V in C-PCM": -5.0}, "energy_without_thermal_terms_by_ωB97M-V_kJ_per_mol": -41.2, "note": "By ωB97M-V, with the thermal terms, it lies under a neighbouring minimum, and so is no barrier from that side.", "centre": "Ga2", "centre's_charge": 0.73, "centre's_neighbours": [{"atoms": "Ga2–As5", "group": "AsH₃, which leaves", "length_ang": 2.951, "bond_order": 0.34, "charge": 0.24}, {"atoms": "Ga2–O1", "group": "OH₂", "length_ang": 2.009, "bond_order": 0.4, "charge": -0.72, "hydrogen_bonds_accepted": 0, "angle_from_the_leaving_atom": 178}, {"atoms": "Ga2–Cl3", "group": "Cl", "length_ang": 2.227, "bond_order": 0.79, "charge": -0.43, "hydrogen_bonds_accepted": 0, "angle_from_the_leaving_atom": 85}, {"atoms": "Ga2–Cl4", "group": "Cl", "length_ang": 2.231, "bond_order": 0.78, "charge": -0.43, "hydrogen_bonds_accepted": 0, "angle_from_the_leaving_atom": 85}, {"atoms": "Ga2–Br6", "group": "Br", "length_ang": 2.378, "bond_order": 0.84, "charge": -0.37, "hydrogen_bonds_accepted": 0, "angle_from_the_leaving_atom": 86}], "other_imaginary_modes_counted_as_real_per_cm": ["29i"]}, {"point": "the products' complex", "molecules": "GaH₂OBrCl₂ + AsH₃ + 3 H₂O", "free_energy_at_25_C_kJ_per_mol": {"ωB97M-V": -20.5, "PBE0-D3(BJ)": -15.2, "r²SCAN-D4": -16.5, "LC-ωPBE-D3(BJ)": -28.3, "ωB97M-V in C-PCM": -25.3}, "energy_without_thermal_terms_by_ωB97M-V_kJ_per_mol": -59.0, "centre": "Ga2", "centre's_charge": 0.85, "centre's_neighbours": [{"atoms": "Ga2–As5", "group": "AsH₃, which leaves", "length_ang": 4.653, "bond_order": 0, "charge": 0.12}, {"atoms": "Ga2–O1", "group": "OH₂", "length_ang": 1.927, "bond_order": 0.47, "charge": -0.72, "hydrogen_bonds_accepted": 0}, {"atoms": "Ga2–Cl3", "group": "Cl", "length_ang": 2.203, "bond_order": 0.83, "charge": -0.41, "hydrogen_bonds_accepted": 0}, {"atoms": "Ga2–Cl4", "group": "Cl", "length_ang": 2.199, "bond_order": 0.84, "charge": -0.41, "hydrogen_bonds_accepted": 0}, {"atoms": "Ga2–Br6", "group": "Br", "length_ang": 2.351, "bond_order": 0.88, "charge": -0.35, "hydrogen_bonds_accepted": 0}], "imaginary_modes_counted_as_real_per_cm": ["34i", "8i"]}], "barrier": {"at_25_C_kJ_per_mol": {"ωB97M-V": 44.9, "PBE0-D3(BJ)": 39.8, "r²SCAN-D4": 39.3, "LC-ωPBE-D3(BJ)": 38.4, "ωB97M-V in C-PCM": 48.7}, "range_over_the_methods_kJ_per_mol": 10.3, "that_range_as_percent_of_ωB97M-V's_barrier": 23, "by_ωB97M-V_it_runs": "from intermediate 1 to saddle 2", "its_parts_by_ωB97M-V_kJ_per_mol": {"energy_in_a_vacuum": 34.0, "the_continuum": 20.3, "zero_point_energy": -11.2, "thermal_enthalpy": -1.2, "minus_T_times_entropy": 3.0}, "the_same_rise_by_the_structures'_B3LYP-D4_kJ_per_mol": 37.7}, "rates": [{"celsius": 25, "barrier_by_ωB97M-V_kJ_per_mol": 44.9, "log10_of_the_rate_per_second_with_1_mol_per_L_of_etchant_with_its_parts_together": {"ωB97M-V": 4.9, "PBE0-D3(BJ)": 5.8, "r²SCAN-D4": 5.9, "LC-ωPBE-D3(BJ)": 6.1, "ωB97M-V in C-PCM": 4.3}}, {"celsius": 80, "barrier_by_ωB97M-V_kJ_per_mol": 48.5, "log10_of_the_rate_per_second_with_1_mol_per_L_of_etchant_with_its_parts_together": {"ωB97M-V": 5.7, "PBE0-D3(BJ)": 6.0, "r²SCAN-D4": 5.7, "LC-ωPBE-D3(BJ)": 5.9, "ωB97M-V in C-PCM": 4.7}}], "another_path": {"mechanism": "binding first: the metal takes a new group, beside its waters or in place of one, and the bond breaks afterwards", "points": ["the reactants' complex", {"point": "saddle 4", "what": "Between the two ends of its descents, H15 moves from O7 to As5.", "unstable_mode_per_cm": "1009i", "that_mode_mostly_changes": ["O7–H15", "As5–H15"], "free_energy_at_25_C_kJ_per_mol": {"ωB97M-V": 47.2, "PBE0-D3(BJ)": 32.6, "r²SCAN-D4": 33.6, "LC-ωPBE-D3(BJ)": 29.8, "ωB97M-V in C-PCM": 56.3}, "energy_without_thermal_terms_by_ωB97M-V_kJ_per_mol": 2.0, "centre": "Ga2", "centre's_charge": 0.83, "centre's_neighbours": [{"atoms": "Ga2–As5", "group": "AsH₃, which leaves", "length_ang": 2.428, "bond_order": 0.84, "charge": 0.16}, {"atoms": "Ga2–O1", "group": "OH₂", "length_ang": 1.949, "bond_order": 0.45, "charge": -0.72, "hydrogen_bonds_accepted": 0, "angle_from_the_leaving_atom": 109}, {"atoms": "Ga2–Cl3", "group": "Cl", "length_ang": 2.22, "bond_order": 0.83, "charge": -0.42, "hydrogen_bonds_accepted": 0, "angle_from_the_leaving_atom": 116}, {"atoms": "Ga2–Cl4", "group": "Cl", "length_ang": 2.22, "bond_order": 0.83, "charge": -0.43, "hydrogen_bonds_accepted": 0, "angle_from_the_leaving_atom": 115}], "other_changing_bonds": [{"atoms": "As5–H15", "length_ang": 1.71, "bond_order": 0.6}, {"atoms": "O7–H15", "length_ang": 1.317, "bond_order": 0.32}]}, {"point": "intermediate 3", "what": "an intermediate with the bond whole, and no new group other than water on the metal", "molecules": "AsGaH₉O₃Cl₂⁺ + Br⁻ + H₂O", "free_energy_at_25_C_kJ_per_mol": {"ωB97M-V": 9.9, "PBE0-D3(BJ)": 22.2, "r²SCAN-D4": 12.9, "LC-ωPBE-D3(BJ)": 3.7, "ωB97M-V in C-PCM": 10.7}, "energy_without_thermal_terms_by_ωB97M-V_kJ_per_mol": -46.7, "centre": "Ga2", "centre's_charge": 0.87, "centre's_neighbours": [{"atoms": "Ga2–As5", "group": "AsH₃, which leaves", "length_ang": 2.577, "bond_order": 0.61, "charge": 0.38}, {"atoms": "Ga2–O1", "group": "OH₂", "length_ang": 2.039, "bond_order": 0.38, "charge": -0.69, "hydrogen_bonds_accepted": 0, "angle_from_the_leaving_atom": 169}, {"atoms": "Ga2–Cl3", "group": "Cl", "length_ang": 2.307, "bond_order": 0.7, "charge": -0.5, "hydrogen_bonds_accepted": 0, "angle_from_the_leaving_atom": 93}, {"atoms": "Ga2–Cl4", "group": "Cl", "length_ang": 2.31, "bond_order": 0.7, "charge": -0.49, "hydrogen_bonds_accepted": 0, "angle_from_the_leaving_atom": 96}, {"atoms": "Ga2–O7", "group": "OH₂", "length_ang": 2.136, "bond_order": 0.31, "charge": -0.69, "hydrogen_bonds_accepted": 0, "angle_from_the_leaving_atom": 86}, {"atoms": "Ga2–O8", "group": "OH₂", "length_ang": 2.114, "bond_order": 0.32, "charge": -0.69, "hydrogen_bonds_accepted": 0, "angle_from_the_leaving_atom": 89}]}, {"point": "saddle 5", "what": "Between the two ends of its descents, Ga2–Br6 forms.", "unstable_mode_per_cm": "38i", "that_mode_mostly_changes": ["Ga2–Br6"], "free_energy_at_25_C_kJ_per_mol": {"ωB97M-V": 31.8, "PBE0-D3(BJ)": 33.6, "r²SCAN-D4": 35.0, "LC-ωPBE-D3(BJ)": 19.8, "ωB97M-V in C-PCM": 34.0}, "energy_without_thermal_terms_by_ωB97M-V_kJ_per_mol": -16.2, "centre": "Ga2", "centre's_charge": 0.73, "centre's_neighbours": [{"atoms": "Ga2–As5", "group": "AsH₃, which leaves", "length_ang": 2.528, "bond_order": 0.69, "charge": 0.41}, {"atoms": "Ga2–O1", "group": "OH₂", "length_ang": 1.972, "bond_order": 0.45, "charge": -0.71, "hydrogen_bonds_accepted": 0, "angle_from_the_leaving_atom": 141}, {"atoms": "Ga2–Cl3", "group": "Cl", "length_ang": 2.224, "bond_order": 0.81, "charge": -0.42, "hydrogen_bonds_accepted": 0, "angle_from_the_leaving_atom": 113}, {"atoms": "Ga2–Cl4", "group": "Cl", "length_ang": 2.325, "bond_order": 0.67, "charge": -0.51, "hydrogen_bonds_accepted": 0, "angle_from_the_leaving_atom": 90}, {"atoms": "Ga2–Br6", "group": "Br", "length_ang": 2.689, "bond_order": 0.51, "charge": -0.53, "hydrogen_bonds_accepted": 1, "angle_from_the_leaving_atom": 83}], "other_imaginary_modes_counted_as_real_per_cm": ["88i"]}, "intermediate 2", "saddle 3", "the products' complex"], "barrier_at_25_C_kJ_per_mol": {"ωB97M-V": 47.2, "PBE0-D3(BJ)": 33.6, "r²SCAN-D4": 35.0, "LC-ωPBE-D3(BJ)": 29.8, "ωB97M-V in C-PCM": 56.3}}, "net_reaction": {"about": "That bond's reaction with the neutral reagent, between separate molecules in the continuum with no explicit water, each at 1 mol/L but for water, which is pure. Against eight measured equilibria, ωB97M-V's net reactions are 28 kJ/mol (109%) too favourable for the four in which HF replaces a borate's OH, and 6 (47%) off on average for the rest.", "smiles": "Br + [OH2]->[Ga]([Cl])([Cl])[AsH2] >> [AsH3] + [OH2]->[Ga]([Cl])([Cl])[Br]", "free_energy_at_25_C_kJ_per_mol": {"ωB97M-V": -60.6, "PBE0-D3(BJ)": -56.0, "r²SCAN-D4": -60.5, "LC-ωPBE-D3(BJ)": -61.6, "CCSD(T)": -58.2, "ωB97M-V in C-PCM": -58.4}, "energy_without_thermal_terms_by_ωB97M-V_kJ_per_mol": -60.6}, "other_saddles_or_held_points": {"about": "These are the structures' own B3LYP-D4 energies, with no thermal terms, above the reactants' complex. None is on the paths above.", "list": [{"between": ["the products' complex", "intermediate 3"], "is_a_saddle": true, "energy_kJ_per_mol": 39.9, "changing_bonds_ang": ["Ga–As 2.55", "Ga–Br 3.12"]}]}, "starts_in_the_search": 10923, "series": ["GaCl₂(H₂O) bound to an element of group V, in which what changes is the group that leaves", "GaCl₂(H₂O)–AsH₂ with each etchant"], "structures_ang": {"the separate cluster": ["O -0.804 1.261 0.125", "Ga 0.120 -0.333 -0.781", "Cl -1.582 -0.985 -2.074", "Cl 1.599 0.726 -2.089", "As 0.951 -1.825 0.935", "H -1.007 2.040 -0.424", "H -0.329 1.594 0.908", "H -0.405 -1.832 1.637", "H 1.458 -0.647 1.764"], "the reactants' complex": ["O -0.340 -1.905 0.279", "Ga -2.037 -0.972 0.790", "Cl -1.773 -0.978 3.016", "Cl -3.513 -2.576 0.267", "As -2.169 1.198 -0.284", "Br 0.560 -1.431 -2.791", "O 2.138 0.486 -0.830", "O 0.904 2.676 -0.624", "O 1.815 -0.782 1.437", "H -0.117 -1.821 -0.691", "H 0.458 -1.555 0.765", "H -3.465 1.577 0.423", "H -2.877 0.662 -1.520", "H 1.649 -0.098 -1.495", "H 1.632 1.400 -0.768", "H 2.068 0.027 0.070", "H -0.047 2.442 -0.549", "H 0.972 3.225 -1.423", "H 1.595 -0.223 2.202", "H 2.547 -1.352 1.725"], "saddle 1": ["O -1.710 1.359 0.909", "Ga -0.062 0.384 -0.667", "Cl -0.475 -1.495 0.514", "Cl 1.393 1.726 0.488", "As -1.573 1.187 -2.409", "Br 1.773 -0.723 -2.202", "O 3.165 -2.211 0.264", "O -4.101 0.307 0.007", "O 2.935 -0.562 2.053", "H -2.587 1.003 0.626", "H -1.761 2.310 0.726", "H -1.669 2.591 -1.822", "H -0.453 1.576 -3.368", "H 2.699 -3.038 0.487", "H 3.048 -1.491 1.104", "H 2.421 0.182 1.660", "H -3.918 0.212 -0.943", "H -4.221 -0.603 0.322", "H 2.702 -1.819 -0.536", "H 2.393 -0.896 2.788"], "intermediate 1": ["O -1.118 -1.687 -0.888", "Ga 1.447 2.020 0.152", "Cl 0.191 2.430 -1.711", "Cl 3.055 0.581 -0.605", "As 0.169 1.038 1.981", "Br 2.621 4.084 0.578", "O -2.251 0.612 -0.642", "O 1.015 -1.310 -2.268", "O -0.402 -2.321 1.500", "H -0.258 -1.548 -1.428", "H -0.851 -1.982 0.057", "H 1.007 1.706 3.065", "H -0.884 2.139 1.976", "H -1.116 -2.712 2.030", "H -1.584 1.258 -0.955", "H -2.349 0.803 0.305", "H 1.662 -0.764 -1.776", "H 1.478 -2.142 -2.461", "H -1.581 -0.776 -0.795", "H -0.253 -1.432 1.887"], "saddle 2": ["O 1.136 -1.469 1.192", "Ga 0.484 2.061 -1.749", "Cl -1.677 1.633 -2.206", "Cl 0.518 3.272 0.153", "As 1.730 -0.011 -1.428", "Br 1.323 3.457 -3.489", "O -1.030 -2.753 0.238", "O -2.256 -0.317 0.448", "O -0.244 0.725 2.097", "H 0.376 -2.050 0.906", "H 1.472 -0.850 -0.016", "H 1.468 -0.849 -2.647", "H 3.176 0.348 -1.625", "H -2.149 0.205 -0.367", "H 0.701 -0.708 1.651", "H -1.484 -3.380 0.821", "H -1.618 0.088 1.078", "H -1.572 -1.923 0.273", "H -0.399 0.977 3.021", "H 0.045 1.543 1.647"], "intermediate 2": ["O -0.907 -0.423 2.578", "Ga 2.173 -0.642 -1.910", "Cl 1.887 -2.708 -1.117", "Cl 0.684 -0.283 -3.527", "As 1.792 0.997 -0.102", "Br 4.364 -0.438 -2.776", "O -1.648 1.798 1.122", "O -1.067 -1.978 0.307", "O -1.716 0.256 -1.148", "H -1.220 0.413 2.153", "H 1.038 0.455 1.067", "H 3.063 1.538 0.473", "H 1.027 2.202 -0.543", "H -0.171 -2.243 0.036", "H -1.580 -0.641 3.241", "H -1.681 1.337 0.246", "H -0.955 -1.506 1.167", "H -2.554 2.102 1.280", "H -1.052 0.357 -1.850", "H -1.478 -0.593 -0.699"], "saddle 3": ["O 1.249 0.522 -0.544", "Ga -0.043 -0.789 -1.350", "Cl -0.466 0.522 -3.099", "Cl -1.486 -0.798 0.352", "As -1.919 -2.680 -2.622", "Br 1.571 -2.528 -1.496", "O 0.398 1.860 2.885", "O 0.203 2.803 0.272", "O 2.113 -0.087 1.877", "H 1.633 0.218 0.336", "H 0.832 1.414 -0.331", "H -2.249 -4.003 -1.959", "H -3.348 -2.256 -2.902", "H -1.623 -3.238 -4.000", "H -0.430 1.528 3.267", "H 0.757 2.464 3.555", "H -0.727 2.908 0.018", "H 0.185 2.569 1.229", "H 1.830 -0.970 2.160", "H 1.520 0.540 2.353"], "the products' complex": ["O 1.416 1.108 0.458", "Ga 0.183 1.450 1.898", "Cl 1.462 1.966 3.616", "Cl -1.029 3.153 1.213", "As -3.152 0.247 -1.114", "Br -1.084 -0.492 2.285", "O 2.937 -0.933 0.824", "O 1.355 -2.257 -0.947", "O 0.223 0.213 -1.692", "H 0.962 0.849 -0.407", "H 2.072 0.343 0.653", "H -3.775 -1.030 -0.568", "H -3.797 1.139 -0.065", "H 0.668 -2.810 -0.544", "H 2.409 -1.544 0.245", "H 2.841 -1.282 1.724", "H -4.252 0.474 -2.143", "H 0.881 -1.458 -1.270", "H -0.755 0.271 -1.606", "H 0.435 0.592 -2.560"], "saddle 4": ["O -0.912 -1.181 1.268", "Ga -1.674 0.599 1.489", "Cl -3.859 0.202 1.459", "Cl -1.011 1.156 3.534", "As -0.821 2.028 -0.279", "Br 2.186 -1.646 -1.775", "O 1.967 1.538 -1.353", "O -1.072 -1.948 -1.220", "O 1.691 -1.230 1.486", "H -1.037 -1.530 0.324", "H 0.092 -1.194 1.414", "H -1.873 1.973 -1.352", "H -1.023 3.429 0.229", "H 2.037 0.558 -1.538", "H 0.750 1.763 -0.900", "H 2.039 1.981 -2.217", "H -0.123 -1.923 -1.487", "H -1.348 -2.869 -1.357", "H 1.954 -1.350 0.544", "H 2.037 -0.357 1.731"], "intermediate 3": ["O 0.686 1.790 -0.769", "Ga -0.947 0.688 -0.244", "Cl -1.893 2.388 0.996", "Cl -1.951 1.101 -2.283", "As -2.675 -1.052 0.550", "Br 2.265 -2.258 0.824", "O 0.050 -0.959 -1.170", "O 0.248 0.217 1.434", "O 3.053 0.713 -0.445", "H 0.651 2.074 -1.698", "H 1.593 1.362 -0.634", "H -2.670 -1.381 2.017", "H -2.634 -2.424 -0.063", "H -4.114 -0.674 0.338", "H -0.274 0.089 2.244", "H 0.724 -1.442 -0.627", "H 0.507 -0.703 -1.989", "H 0.846 -0.572 1.369", "H 3.581 1.220 0.192", "H 2.955 -0.179 -0.041"], "saddle 5": ["O -1.149 -0.267 1.161", "Ga -0.090 1.351 0.775", "Cl 0.364 2.264 2.751", "Cl -2.072 2.379 0.126", "As 1.111 2.506 -1.126", "Br 2.034 -0.293 0.655", "O -0.005 -2.164 2.625", "O -1.937 -1.394 -1.043", "O 0.540 -1.384 -2.187", "H -0.712 -0.980 1.717", "H -1.509 -0.713 0.321", "H 0.573 3.842 -1.550", "H 2.569 2.772 -0.898", "H 1.110 1.722 -2.405", "H 0.936 -2.005 2.433", "H -0.094 -2.005 3.578", "H -2.520 -0.810 -1.552", "H -1.081 -1.414 -1.544", "H 0.851 -2.271 -2.428", "H 1.081 -1.133 -1.410"]}, "run_times": ["search by a learned potential (OrbMol-v2) plus a model of solvation, 6 runs (11 to 20 atoms): 127 to 1,278 s each on 16 vCPUs (AMD EPYC).", "convergence of saddles, with the descents to their ends, by B3LYP-D4 in C-PCM water, in PySCF, 8 runs (20 atoms): 639 to 1,531 s each on 8 vCPUs (AMD EPYC, Intel Xeon).", "relaxation of the lowest candidates by B3LYP-D4 in C-PCM water, in PySCF, 6 runs (20 atoms): 253 to 648 s each on 8 vCPUs (AMD EPYC, Intel Xeon).", "vibrations by B3LYP-D4 in C-PCM water, in PySCF, 11 runs (20 atoms): 536 to 908 s each on 16 vCPUs (AMD EPYC, Intel Xeon).", "def2-TZVPD single points in PySCF, in four functionals in SMD water, and in ωB97M-V also in C-PCM and a vacuum, 17 runs (2 to 20 atoms): 16 to 1,047 s each on 4 vCPUs (AMD EPYC, Intel Xeon).", "search by a learned potential (OrbMol-v2) plus a model of solvation, 4 runs (2 to 9 atoms): 15 to 216 s each on 4 vCPUs (AMD EPYC).", "relaxation of the lowest candidates by B3LYP-D4 in C-PCM water, in PySCF, 5 runs (2 to 11 atoms): 16 to 179 s each on 4 vCPUs (AMD EPYC).", "vibrations by B3LYP-D4 in C-PCM water, in PySCF, 5 runs (2 to 11 atoms): 7 to 268 s each on 4 vCPUs (AMD EPYC, Intel Xeon)."]}